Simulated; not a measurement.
{"formula": "Y3MgCu2AgIn2", "space_group": "Amm2", "property": "Bader charges", "method": {"name": "r²SCAN, with Bader's analysis of the density", "program": "our DFT code", "known_error": "In our tests on over 100 crystals, our DFT code's and VASP's mean charges of an element differed by 0.01 e in the median, and by about 0.3 e at most, in perchlorates, where our DFT code's match a calculation with all the electrons."}, "notes": ["A Bader charge is not an oxidation state: in a salt it's usually smaller, and in an alloy it also counts how the atoms share the space.", "Our own script averages the atoms' charges, and gives any maximum of the density on a bond between two like atoms of a non-metal or metalloid to those atoms.", "Electrons between the atoms, as in an electride, count as an atom's unless the density has a maximum there."], "structure": {"cell": {"a": 4.057, "b": 12.989, "c": 7.471}, "sites": [["Y", "2a", 0, 0, 0], ["Y", "4d", 0, 0.2084, 0.3791], ["Mg", "2b", 0.5, 0, 0.3341], ["Cu", "4e", 0.5, 0.1653, 0.0855], ["Ag", "2a", 0, 0, 0.5804], ["In", "4e", 0.5, 0.1308, 0.7139]], "relaxed_in": "r²SCAN", "starting_structure": "a calculated one from the Open Quantum Materials Database"}, "values": {"mean_charges_e": {"Y": 1.59, "Mg": 1.33, "Cu": -1.65, "Ag": -1.56, "In": -0.61}, "mean_basin_volumes_Å3": {"Y": 17.3, "Mg": 8.3, "Cu": 27.3, "Ag": 28.4, "In": 26.8}}, "ground_state": {"method": "r²SCAN", "program": "our DFT code", "energy_above_hull_meV_per_atom": 37, "magnetic_order": "none"}, "run_times": {"this_property": ["Our DFT code, r²SCAN single point with Bader charges (9 atoms, 480 k-points): 50 s on 4 vCPUs (AMD EPYC)."]}}